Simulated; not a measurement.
{"formula": "MnSb3(PO4)6", "space_group": "P1", "property": "band gap and magnetic moments under pressure", "method": {"name": "r²SCAN+U (U = 1.7 eV on Mn), from cells of slightly less and more volume with the shape and atoms relaxed, at 0 K", "program": "dft", "known_error": "In our tests of r²SCAN on nine mostly stiff crystals without moments, the gap's dE/d ln V was on average 1.0 eV from the measured one and its dE/dP 7 meV per GPa, though a soft crystal's error per GPa can be many times that, and those tests say nothing of a magnet's slopes."}, "notes": ["The slopes leave out spin–orbit coupling, which can change them.", "The remaining notes are on the crystal's structure and ground state.", "In our tests on oxides, the gap in r²SCAN with a U missed measured ones by 0.5 eV on average, and was about as often too wide as too narrow.", "r²SCAN+U can choose the wrong magnetic order, or give one to a crystal that really has none.", "With a U, an order of the d orbitals can distort a crystal far more than it really does."], "caution": "The crystal's structure or ground state is in some doubt; see the notes after the results.", "structure": {"cell": {"a": 8.253, "b": 8.299, "c": 8.8, "alpha": 62.09, "beta": 89.97, "gamma": 60.62}, "sites": [["Mn", "1a", 0, 0, 0], ["Sb", "1a", 0.2098, 0.5802, 0.6294], ["Sb", "1a", 0.4932, 0.0098, 0.4859], ["Sb", "1a", 0.7017, 0.5938, 0.1119], ["P", "1a", 0.0991, 0.0843, 0.2974], ["P", "1a", 0.3153, 0.0802, 0.8133], ["P", "1a", 0.386, 0.5055, 0.3069], ["P", "1a", 0.5989, 0.514, 0.8068], ["P", "1a", 0.8166, 0.8005, 0.3028], ["P", "1a", 0.8922, 0.7933, 0.813], ["O", "1a", 0.0935, 0.672, 0.7904], ["O", "1a", 0.1304, 0.0386, 0.1496], ["O", "1a", 0.1377, 0.885, 0.4779], ["O", "1a", 0.1758, 0.0106, 0.8551], ["O", "1a", 0.195, 0.6576, 0.1671], ["O", "1a", 0.2357, 0.3023, 0.7931], ["O", "1a", 0.2398, 0.147, 0.3253], ["O", "1a", 0.3453, 0.111, 0.6306], ["O", "1a", 0.3734, 0.479, 0.4925], ["O", "1a", 0.4565, 0.448, 0.7944], ["O", "1a", 0.4884, 0.2739, 0.3373], ["O", "1a", 0.5164, 0.917, 0.9602], ["O", "1a", 0.5233, 0.7293, 0.6225], ["O", "1a", 0.5355, 0.5711, 0.2669], ["O", "1a", 0.559, 0.5715, 0.954], ["O", "1a", 0.6146, 0.9125, 0.329], ["O", "1a", 0.7393, 0.904, 0.637], ["O", "1a", 0.8039, 0.3441, 0.8451], ["O", "1a", 0.835, 0.6287, 0.2656], ["O", "1a", 0.836, 0.9745, 0.1563], ["O", "1a", 0.8671, 0.9613, 0.8509], ["O", "1a", 0.8787, 0.6087, 0.9656], ["O", "1a", 0.8901, 0.2734, 0.2588], ["O", "1a", 0.9721, 0.6595, 0.4864]], "relaxed_in": "r²SCAN+U (U = 1.7 eV on Mn)", "starting_structure": "a calculated one from the Alexandria database"}, "values": {"gap_slope_with_pressure_meV_per_GPa": null, "gap_slope_with_log_volume_eV": null, "least_direct_gap_slope_with_log_volume_eV": null, "log_moment_slope_with_log_volume": null, "hydrostatic_bulk_modulus_GPa": null}, "ground_state": {"method": "r²SCAN+U", "program": "dft", "energy_above_hull_meV_per_atom": 0, "band_gap_eV": 1.49, "band_gap_with_spin_orbit_eV": 1.49, "magnetic_order": "ferromagnetic", "kind_of_order_is_decided_in_this_method": false}, "notes_on_the_results": {"notes": ["Under pressure the cell's shape doesn't follow smoothly, so the numbers that follow may be far off, and don't count as results. With 2% less and more volume (steps of 0.02 in ln V), and the shape and atoms relaxed, in the same magnetic order, the pressure changes by +1.49 and −1.40 GPa, which is a bulk modulus of 72.1 GPa. Each 1% of volume changes a by 0.33%, b by 0.39% and c by 0.29%, and the angles too. The r²SCAN+U gap changes by +21 meV when squeezed and by −24 meV when stretched, so dE/d ln V is −1.13 eV and dE/dP is 15.7 meV per GPa. The least direct gap changes by +23 meV when squeezed and by −26 meV when stretched, so its dE/d ln V is −1.23 eV and its dE/dP is 17.1 meV per GPa. The integral of the spin density's size, which is 0.12 μB per atom, changes by −0.18% when squeezed and by +0.12% when stretched, so d ln m/d ln V is 0.07. The net moment doesn't change.", "The remaining notes are on the crystal's structure and ground state.", "The crystal's relaxation began in space group R3 with 34 atoms in the primitive cell, and didn't keep that symmetry.", "The magnetic order is undecided, since the lowest states are too close to rank with confidence. The spins lie 8.3 Å or more apart and hardly couple, so they would be paramagnetic at all but the lowest temperatures."]}, "run_times": {"this_property": ["r²SCAN+U relaxation in a fixed cell, 11 runs (34 atoms, 108 k-points, spin-polarised): from 1.9 min (1 step) to 7.2 min (10 steps) on 16 vCPUs (AMD EPYC), summing to 59 min.", "r²SCAN+U single point with band energies, 3 runs (34 atoms, 108 k-points, bands at 48 k-points, spin-polarised): 88 s to 2.1 min each on 16 vCPUs (AMD EPYC), summing to 5.3 min.", "Together these used 17 vCPU-hours."]}}